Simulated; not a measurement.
{"property": "core-level binding energies and their shifts (XPS)", "surface": "bare TiN(100)", "species": "What this step leaves on the surface.", "step": "Dissociative adsorption, on bare TiN(100): WF₆ dissociates at its bond to F", "equation": "WF₆ → WF₅* + F*", "notation": "A star marks what is bound to the surface.", "molecules": ["WF₆, tungsten hexafluoride"], "structure_from": "r²SCAN+rVV10 in our DFT code relaxed it, after a search with a learned potential. In that functional the step's energy is -4.99 eV, where a negative one is downhill. That doesn't show that the step occurs, and the product may have lower forms.", "series": ["Core levels after a step on several surfaces: WF₆ dissociates at its bond to F, changing the surface", "Core levels after a step on bare TiN(100): MF₆ dissociates at its bond to F, changing the central atom M", "Core levels after a step on bare TiN(100): WL₆ dissociates at its bond to L, changing the ligand L", "Core levels after a step on bare TiN(100): WF₆ loses one F after another, the first as it arrives from the gas, changing the number of ligands already lost"], "slab": "The slab was cut from the bulk crystal, with 4 atomic layers. The lowest 2 are held at the bulk's places. Here its cell has 52 Ti, 52 N, W and 6 F in all, on 1.16 nm², which makes 0.86 of the added species per nm².", "definition": "A binding energy is the energy that takes one electron out of that atom's core shell, with the other electrons relaxed and the nuclei held, as in the main line of an X-ray photoelectron spectrum (XPS). It counts from the Fermi level. For a shift from a gas, the clean face's work function is added. A shift is this line less the other, so that a positive one is a higher binding energy. Its initial-state part is the change in the depth of the shell's Kohn–Sham level without a hole, and its final-state part is the rest, which is negative where the hole is better screened. Satellites, multiplets and vibrations are left out.", "method": "Plane-wave PAW DFT in VASP 6.6.1, in r²SCAN, RPBE and PBEsol, all on that one structure, with a cutoff of 450 eV, real-space projectors, Gaussian smearing of 0.15 eV, a Γ-centred 3×3 mesh, and the Coulomb kernel cut off across the vacuum. The PAW files are Ti_sv, N_GW, W_sv_GW and F. Each energy is the difference of two self-consistent total energies, with and without the hole (ΔSCF). The hole is spherical and has no spin, and the rest of the core is frozen. The runs are spin-polarised, with a free moment. The electron goes to the Fermi level. Our own classical correction, for a charge and its mirror image with the calculated dipole, takes out the repulsion of the hole's periodic images. Charges are Bader's, from critic2, and count the hole's own. They're only a rough guide to a shift, since a hole makes its atom's basin swell, and the border between two atoms of one element moves easily. So a species' gain of Bader electrons overstates what the hole draws from the slab, most of all where its atom is bonded to the surface. A bond here is a distance within about 0.4 Å of the sum of two covalent radii.", "scale": "The calculation gives only differences, so each functional is made to match one measured line of each element, which no shift depends on: W 4f7/2 at 31.4 eV from the Fermi level in tungsten (as given by the X-Ray Data Booklet); F 1s at 694.31 eV in HF gas (as given by Beach, 1985); Ti 2p3/2 at 453.8 eV from the Fermi level in titanium (as given by the X-Ray Data Booklet); N 1s at 405.52 eV in NH3 gas (as given by Jana and Herbert, 2023).", "known_errors": "Our lab check was on faces of metals, clean and with atoms or small molecules. r²SCAN missed 19 measured shifts of the substrate's own top atoms by 0.07 eV on average, or 20% of their mean size (RPBE by 0.06 eV and PBEsol by 0.06 eV), and by 0.1 at most, and had the right sign in 15 of the 15 of 0.2 eV or more. It missed 34 binding energies by 0.20 eV on average, or 0.05% (RPBE by 0.26 eV and PBEsol by 0.27 eV), and by 0.7 at most. In a change of those from one species or surface to another it missed by 0.29 eV, or 23% of the changes' mean size. That met our own marks. It had no case like this one, with such a species on this sort of substrate, so these values' errors may be larger. A transition metal's own line in a compound is less sure: r²SCAN missed 6 measured shifts of Ti, Cr, Fe and Co between gases by 0.45 eV on average, or 18% (HSE06 by 0.30 eV). The scale of W and Ti is set in a metallic crystal, and carries over to other materials less well. On such scales r²SCAN's binding energies of gases were off from measurements by -0.1 to +0.1 eV for Sn, -1.2 to -0.3 eV for Ti, -1.1 to -0.3 eV for Cr, +0.3 to +0.4 eV for Fe and +0.2 to +0.9 eV for Co (at most 0.3%), and no other element was tested. A distance between such a line and another element's has that error too, and shifts between like compounds should be surer. On the molecules by which we chose the PAW files, r²SCAN's shifts differed on average from those of all-electron PySCF, whose whole core relaxes, by 0.07 eV for W (1%; 4 molecules; 0.03 eV in the final-state part alone), 0.03 eV for F (3%; 8 molecules; 0.01 eV in the final-state part alone), 0.09 eV for Ti (3%; 3 molecules; 0.10 eV in the final-state part alone) and 0.04 eV for N (1%; 8 molecules; 0.02 eV in the final-state part alone). In tests on Al, Cu or Ru, a line moved by 0.02 eV on average and 0.07 at most with the holes twice as far apart, at the same coverage (6 holes, in PBEsol); by 0.01 eV on average and 0.02 at most with a finer k-mesh (6 holes, in PBEsol); by 0.04 eV on average and 0.14 at most with a cutoff of 600 eV and exact projectors (6 holes, in r²SCAN). At the top of a tall species the holes' distance moved one by 0.11 eV. No thicker slab of a metal was tested. No shift of a surface species from a free molecule was checked against measurements, and such a one also has the error of the face's vacuum level. The lines are for this coverage, and include the field of the species in the other cells. In three PBEsol tests outside metals, a quarter of the coverage moved a line by 0.14 to 0.37 eV, or 14 to 27% of the species' change to the vacuum level. A line also depends on its structure: bonds 0.02 Å shorter moved one molecule's Hf 4f by 0.22 eV.", "doubts_on_the_structure": ["The program warned of the electronic state or energy of the path's end (density in vacuum)."], "substrate": {"about": "Its own lines are of a hole in a supercell of 128 atoms of the bulk crystal, at the slab's calculated lattice. The scales' crystals have lattices of their own, so even a pure metal's line can differ a little from the one that sets its scale.", "binding_energy_eV": {"Ti 2p3/2": {"r²SCAN": 454.73, "RPBE": 454.75, "PBEsol": 454.76}, "N 1s": {"r²SCAN": 397.22, "RPBE": 397.22, "PBEsol": 397.43}}, "clean_face's_work_function_eV": {"r²SCAN": 2.71, "RPBE": 2.63, "PBEsol": 2.91}, "work_function_with_the_species_in_r²SCAN_eV": 4.83}, "lines": [{"line": "W 4f7/2", "atom": "W1", "which_is": "W in F5W, bonded to 5 F, and to N of the surface", "atoms_like_it_with_itself": 1, "bond_lengths_ang": {"F": [1.88, 2.03, 2.03, 2.03, 2.03], "surface N": [2.01]}, "height_over_the_clean_face's_outermost_heavy_atom_ang": 2.0, "doubt": "The atom has a moment, so its measured line is split by the hole's spin, and this is only about the mean of those parts.", "binding_energy_eV": {"r²SCAN": 32.85, "RPBE": 32.87, "PBEsol": 32.86}, "shifts": [{"from": "free WF6's W bonded to 6 F", "eV": {"r²SCAN": -10.31, "RPBE": -9.69, "PBEsol": -9.41}, "initial-state_part_in_r²SCAN_eV": -5.95}], "in_r²SCAN": {"bader_charge_without_and_with_the_hole_e": [2.43, 2.13], "species'_gain_of_bader_electrons_with_the_hole": 1.16, "moment_without_and_with_the_hole_muB": [1.14, 1.54], "correction_for_the_hole's_images_already_included_eV": 0.0}}, {"line": "F 1s", "atom": "F2", "which_is": "F, bonded to Ti of the surface", "atoms_like_it_with_itself": 1, "bond_lengths_ang": {"surface Ti": [1.79]}, "height_over_the_clean_face's_outermost_heavy_atom_ang": 2.0, "binding_energy_eV": {"r²SCAN": 683.91, "RPBE": 683.86, "PBEsol": 683.89}, "shifts": [{"from": "free WF6's F bonded to W", "eV": {"r²SCAN": -6.77, "RPBE": -6.65, "PBEsol": -6.54}, "initial-state_part_in_r²SCAN_eV": -4.12}], "in_r²SCAN": {"bader_charge_without_and_with_the_hole_e": [-0.65, 0.01], "species'_gain_of_bader_electrons_with_the_hole": 0.44, "correction_for_the_hole's_images_already_included_eV": -0.03}}, {"line": "F 1s", "atom": "F3", "which_is": "F in F5W, bonded to W, and to Ti of the surface", "atoms_like_it_with_itself": 4, "bond_lengths_ang": {"W": [2.03], "surface Ti": [2.07]}, "height_over_the_clean_face's_outermost_heavy_atom_ang": 2.0, "binding_energy_eV": {"r²SCAN": 685.1, "RPBE": 685.04, "PBEsol": 685.13}, "shifts": [{"from": "free WF6's F bonded to W", "eV": {"r²SCAN": -5.58, "RPBE": -5.47, "PBEsol": -5.31}, "initial-state_part_in_r²SCAN_eV": -3.07}], "in_r²SCAN": {"bader_charge_without_and_with_the_hole_e": [-0.72, -0.03], "species'_gain_of_bader_electrons_with_the_hole": 0.62, "range_of_the_like_atoms'_initial-state_shifts_from_this_one_eV": [-0.05, 0.04], "correction_for_the_hole's_images_already_included_eV": -0.02}}, {"line": "F 1s", "atom": "F4", "which_is": "F in F5W, bonded to W", "atoms_like_it_with_itself": 1, "bond_lengths_ang": {"W": [1.88]}, "height_over_the_clean_face's_outermost_heavy_atom_ang": 3.9, "binding_energy_eV": {"r²SCAN": 684.01, "RPBE": 684.16, "PBEsol": 684.22}, "shifts": [{"from": "free WF6's F bonded to W", "eV": {"r²SCAN": -6.68, "RPBE": -6.35, "PBEsol": -6.21}, "initial-state_part_in_r²SCAN_eV": -4.09}], "in_r²SCAN": {"bader_charge_without_and_with_the_hole_e": [-0.64, 0.02], "species'_gain_of_bader_electrons_with_the_hole": 0.85, "correction_for_the_hole's_images_already_included_eV": -0.13}}, {"line": "Ti 2p3/2", "atom": "Ti5", "which_is": "surface Ti bonded to 5 N, and to F of the species", "atoms_like_it_with_itself": 4, "bond_lengths_ang": {"N": [2.06, 2.11, 2.13, 2.13, 2.18], "species F": [2.07]}, "height_over_the_clean_face's_outermost_heavy_atom_ang": 0.0, "binding_energy_eV": {"RPBE": null, "PBEsol": null}, "shifts": [{"from": "the substrate's own line", "eV": {"r²SCAN": 0.2}, "initial-state_part_in_r²SCAN_eV": 0.36}], "in_r²SCAN": {"bader_charge_without_and_with_the_hole_e": [1.89, 1.51], "moment_without_and_with_the_hole_muB": [-0.05], "correction_for_the_hole's_images_already_included_eV": 0.0}}, {"line": "Ti 2p3/2", "atom": "Ti6", "which_is": "surface Ti bonded to 5 N, and to F of the species", "atoms_like_it_with_itself": 1, "bond_lengths_ang": {"N": [2.1, 2.12, 2.13, 2.15, 2.3], "species F": [1.79]}, "height_over_the_clean_face's_outermost_heavy_atom_ang": 0.2, "binding_energy_eV": {"r²SCAN": null, "RPBE": null, "PBEsol": null}}, {"line": "N 1s", "atom": "N7", "which_is": "surface N bonded to 5 Ti, and to W of the species", "atoms_like_it_with_itself": 1, "bond_lengths_ang": {"Ti": [1.99, 2.17, 2.18, 2.18, 2.18], "species W": [2.01]}, "height_over_the_clean_face's_outermost_heavy_atom_ang": 0.0, "binding_energy_eV": {"r²SCAN": 397.81, "RPBE": 397.84, "PBEsol": 398.05}, "shifts": [{"from": "the substrate's own line", "eV": {"r²SCAN": 0.59, "RPBE": 0.62, "PBEsol": 0.62}, "initial-state_part_in_r²SCAN_eV": 0.52}], "in_r²SCAN": {"bader_charge_without_and_with_the_hole_e": [-1.83, -1.53], "correction_for_the_hole's_images_already_included_eV": 0.0}}], "agreement_of_the_functionals": {"shifts_whose_sign_they_agree_on": 5, "shifts_whose_sign_they_disagree_on": 0, "their_mean_span": "0.38 eV, or 6% of the shifts' mean size"}, "clean_face's_top_atoms'_binding_energies_in_r²SCAN_eV": ["N bonded to 5 Ti, 0.0 Å deep: 396.83", "Ti bonded to 5 N, 0.2 Å deep: 454.80", "N bonded to 6 Ti, 2.2 Å deep: 397.44", "Ti bonded to 6 N, 2.2 Å deep: 454.55"], "structure": {"about": "In Å, with z along the outward normal. The atoms with lines are numbered, and the rest of the species and the slab's nearest atoms follow.", "cell_ang": [[10.77, 0.0, 0.0], [0.0, 10.77, 0.0], [0.0, 0.0, 21.0]], "atoms": ["W1 0.00 0.00 0.00", "F2 -1.27 -4.61 -0.04", "F3 -0.40 1.99 0.04", "F4 0.00 -0.01 1.88", "Ti5 2.15 0.40 -2.03", "Ti6 -1.25 -4.60 -1.82", "N7 0.01 -0.03 -2.01", "F 0.42 -1.98 0.02", "F 1.99 0.38 0.03", "F -1.99 -0.41 0.04", "Ti 0.00 -0.02 -4.01", "Ti -2.13 -0.44 -2.02", "Ti 0.43 -2.17 -2.03", "N 4.17 0.81 -2.03", "Ti -0.41 2.09 -2.02", "N -0.82 -6.64 -2.06", "N 2.08 0.39 -4.14", "N -3.32 -5.00 -2.05", "N -1.66 -2.52 -2.07", "N 1.68 2.48 -2.06", "N 2.52 -1.70 -2.06", "N 0.85 -4.18 -2.05", "N -1.23 -4.58 -4.13", "Ti 4.13 0.80 -4.17", "Ti 4.58 -1.28 -2.16", "Ti 3.74 2.89 -2.16", "Ti -2.90 -7.06 -2.16", "N -2.50 -9.13 -2.06", "N -2.06 -0.44 -4.13", "N 0.42 -2.10 -4.14", "Ti 1.65 2.44 -4.17", "Ti 2.47 -1.67 -4.17", "Ti -3.72 -2.94 -2.16", "Ti 1.26 -6.22 -2.16"]}, "run_times": ["the ground state of a slab in VASP, in PBEsol and then RPBE and then r²SCAN (111 atoms): 8,571 s on 16 vCPUs (AMD EPYC).", "a core hole of a slab in VASP, in PBEsol and then RPBE and then r²SCAN, 7 runs (111 atoms): 7,834 to 14,887 s each on 16 vCPUs (AMD EPYC, Intel Xeon)."]}